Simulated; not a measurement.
{"formula": "SrCuZn3", "space_group": "Cmcm", "property": "optical response and colour of a metal", "method": {"name": "r²SCAN", "program": "dft", "known_error": "In our tests on 21 metals, its reflectance near 633 nm missed the measured one by 4 percentage points in the median, but by 19 to 28 in copper, TiN and AuAl₂, and in an earlier test by 38 in VN."}, "notes": ["The spectrum is that of independent particles, without local fields or spin–orbit coupling. The free electrons' damping isn't calculated, but taken as 0.1 eV. The transitions between bands are smeared by 0.1 eV, and their lifetimes, which would smooth peaks and dips, are left out.", "A reflectance is a flat surface's at normal incidence, and the colour is that of its mirror reflection in daylight. They and ε are means over polarisations. The film is free-standing and has that mean ε, and the sunlight is AM1.5G. The sphere is far smaller than the wavelength, and a value for a range is a mean over photon energy.", "r²SCAN puts the filled d bands of Cu too high, so any transitions from them begin too low, in a true metal by some tenths of an eV.", "The lowest plasmon is taken as the first energy at which ε₁ rises through zero with an ε₂ under 2, or under 5 if that zero is sharp. The strongest peak of energy loss can lie far higher. Over 8 eV ε₁ often grazes zero, so the plasmon can be many eV wide, and another zero could have counted. Its energy hasn't been tested against measurement."], "structure": {"cell": {"a": 6.264, "b": 10.051, "c": 6.165}, "sites": [["Sr", "4c", 0, 0.2377, 0.25], ["Cu", "4c", 0, 0.6402, 0.25], ["Zn", "4c", 0, 0.8865, 0.25], ["Zn", "8e", 0.2834, 0, 0]], "relaxed_in": "r²SCAN", "starting_structure": "a calculated one from the Alexandria database"}, "values": {"unscreened_plasma_energy_of_free_electrons_eV": 5.2, "least_unscreened_plasma_energy_over_polarisations_eV": 4.56, "polarisation_of_plasmon_and_onset": "along c", "lowest_plasmon_eV": 11.03, "interband_onset_eV": null, "reflectance_percent": {"450 nm": 74, "550 nm": 75, "633 nm": 75, "650 nm": 76}, "permittivity_at_633_nm": {"ε1": -17, "ε2": 15}, "interband_ε2": {"0.5 eV": 75, "0.75 eV": 47, "1 eV": 39, "1.25 eV": 35, "1.5 eV": 28, "2 eV": 14, "3 eV": 4.5, "5 eV": 3.6}, "plasmonic_quality_−ε1/ε2_at_633_nm": 1.1, "colour_CIELAB": {"L*": 89, "a*": -1, "b*": 1, "C*": 1}, "sunlight_absorbed_by_an_opaque_piece_percent": 25, "daylight_through_a_10_nm_film_percent": 28, "width_of_hyperbolic_range_eV": 0.0, "absorption_of_a_small_sphere_in_water_um2_per_um3": {"400 to 700 nm": 20, "700 to 1350 nm": 3.3}, "mean_interband_ε2_from_800_to_2500_nm": 42}, "ground_state": {"method": "r²SCAN", "program": "dft", "energy_above_hull_meV_per_atom": 43, "magnetic_order": "none"}, "notes_on_the_results": {"notes": ["The free electrons' plasma energy is 5.20 eV (5.4 along a, 4.6 along b and 5.6 along c). The plasmon is given for light polarised along c, where the crystal conducts best. With the transitions between bands, the lowest plasmon lies at 11.03 eV, where that polarisation's ε₁ rises through zero and ε₂, with the free electrons' part, is 0.69.", "For light polarised along c, the ε₂ of the transitions between bands is already over 1 at 0.3 eV, the lowest energy that is looked at, so no onset is given. A clear window, in which it stays under 1 just above the plasmon, is looked for only where the plasmon lies under 5 eV.", "At 633 nm, depending on the polarisation, it reflects 76% along a, 75% along b and 74% along c, a contrast of 2 points.", "The absorption of a small sphere of it in water has no strong, clear peak between 0.5 and 5 eV, but rises to 131 μm² per μm³ by 5 eV. The sphere's plasmon needs ε₁ near −3.5 and a small ε₂."]}, "run_times": {"this_property": ["r²SCAN single point with independent-particle optics (10 atoms, 300 k-points, 150-point k-mesh for the optics, 134 bands, k·p interpolation between the k-points): 1.9 min on 4 vCPUs (AMD EPYC)."]}}